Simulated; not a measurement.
{"title": "On ScF₃(100) at its fivefold site, AlCl(CH₃)₂ hands one Cl to one Sc atom, and leaves with one of the surface's halogen atoms", "sort": "barrier of a ligand exchange", "process": "A model of a step in thermal atomic layer etching. Materials and reagents are varied systematically, so this pair needn't be a known or workable etch.", "equation": "F* + AlCl(CH₃)₂ → Cl* + AlF(CH₃)₂", "notation": "A star marks what is bound to the surface. Each gas is the one written molecule, though some would condense or form dimers, as those of Al and Ga do strongly.", "surface": "ScF₃(100) at its fivefold site. The reacting atom is one of the top Sc atoms, chosen for its low coordination. It starts with 5 F as neighbours, of which no F is terminal. Only paths that hand the ligand to that atom were searched.", "series": [{"series": "On fluorides and fluorinated surfaces, AlCl(CH₃)₂ hands one Cl to a metal atom, and leaves with one of the surface's halogen atoms", "what_changes": "the surface", "here": "ScF₃(100) at its fivefold site"}, {"series": "On ScF₃(100) at its fivefold site, a reagent hands one Cl to one Sc atom, and leaves with one of the surface's halogen atoms", "what_changes": "the reagent", "here": "AlCl(CH₃)₂"}, {"series": "On ScF₃(100) at its fivefold site, a compound of Al hands one Cl to one Sc atom, and leaves with one of the surface's halogen atoms", "what_changes": "the ligands that stay", "here": "AlCl(CH₃)₂"}, {"series": "On ScF₃(100) at its fivefold site, Al(CH₃)₂L hands one L to one Sc atom, and leaves with one of the surface's halogen atoms", "what_changes": "the ligand L", "here": "Cl"}, {"series": "On ScF₃(100) at its fivefold site, AlCl(CH₃)₂ hands one Cl after another to one Sc atom", "what_changes": "the number that the atom has already", "here": 0}], "method": {"slab": "The slab was cut from the crystal, at r²SCAN+rVV10's lattice, as a stoichiometric and nonpolar one whose ending the learned potential PET-MAD chose. Both its sides were relaxed in r²SCAN+rVV10 before its lowest atoms were held. For this record DFT relaxed all but the 35 held atoms of the slab's 120 (Sc₃₀F₉₀), in a periodic cell of 12.72 by 12.72 Å at 90° (1.62 nm²) that is 27.5 Å high.", "dft": "Plane-wave PAW DFT, with a cutoff of 570 eV (around which the plane waves fade out), the Γ point alone, Gaussian smearing of 0.02 eV and a dipole correction. Each gas is one molecule in a box, at the same cutoff. Structures were converged on r²SCAN+rVV10's own forces, to 0.03 eV/Å unless a doubt says otherwise, by our optimiser, in which a learned potential only chooses the next point. Each energy is then a single point with a search for lower electronic states, magnetic ones included. The values in HSE06-D3(BJ), rev-vdW-DF2, RPBE and ωB97M-V are such single points on r²SCAN+rVV10's structures, and not those methods' own minima or saddles. RPBE has no dispersion term, so can put a state that dispersion binds, as it does a large adsorbed molecule, far too high. The values on a finer k-mesh are single points on the same structures.", "search": "Paths were searched with the potential PET-MAD (PET-MAD-S 1.6, learned from r²SCAN without spin), with D3(BJ) added. From 16 choices of reacting atoms it relaxed 255 poses with the bonds half made, tried to climb from 46 of them to saddles, and drove the bonds from 20 other starts, and found 32 paths, repeats included. The choices were of these sorts: Al goes to a bridging F of the same Sc atom; Al goes to a terminal F that isn't bonded to that Sc atom. 5 of the lowest paths were then tried in DFT. The record gives one that runs downhill from the gas if there is one, and otherwise the lowest, preferring those without side reactions. A lower path, or another reaction altogether, may exist. Any barrier between the gas and the path's start wasn't searched for in DFT. Where a path's products lie above its saddle, it was ranked mostly by their energy in the potential. The potential also searched for deeper bound states, from about 30 starts in which the ligand had already passed.", "zero_point_terms": "They are harmonic, from the vibrations of 18 atoms at and around the reacting bonds, with all the others held.", "warnings": "The optimiser's points go through the program's interface for dynamics, which can warn of a trajectory's energy whenever the search jumps to an unrelated structure. A real change of electronic state at a given structure shows against its single point, and is then listed as a doubt."}, "known_errors": ["This sort missed our check against the temperatures at which chlorosilanes begin to exchange Cl for F on fluoride powders, which tests only an order. Over 14 cases, the path's highest point over the free reagent in r²SCAN+rVV10 put 16 of 22 like pairs (73%) in the measured order, where the mark was 75% and chance gives 50%. No other reagent or sort of surface was tested. Si(CH₃)₄, which doesn't react, lay above SiCl₄ on 5 of the 5 fluorides that have both values, where the mark was 5 of 6. No single step's measured barrier was found.", "A search with twice the effort and another seed led DFT to a highest saddle or a product over 0.1 eV lower in 8 of 28 repeated cases (by up to 1.19 eV), and to another sort of outcome in 3. On bare oxides alone, it found a lower one in 4 of 7. A finer k-mesh changed 14 cases' energies by 0.003 eV on average (0.4% of their mean size), and by at most 0.01.", "Molecules and crystals passed our check of the changes between like cases, against measured or tabulated enthalpies, which include the vibrations that these energies lack. r²SCAN+rVV10's mean errors, with their shares of the enthalpies' mean size, were 0.17 eV (5%) for 19 sublimations of halides, 0.10 eV (9%) for 13 gaseous dimers and adducts, 0.31 eV (33%) for 9 gas reactions that each exchange two to four F for Cl (half of it from InF₃ alone) and 0.33 eV (35%) for 4 reactions that form gaseous acetylacetonates. In the first two groups its values mostly lie above the enthalpies. On r²SCAN+rVV10's structures the four shares were 4, 8, 50 and 52% in HSE06-D3(BJ); 11, 10, 39 and 46% in rev-vdW-DF2; 43, 42, 41 and 53% in RPBE; 4, 5, 35 and 24% in ωB97M-V.", "Energies are electronic ones, extrapolated to no smearing, with no zero-point, thermal or entropy terms and no spin–orbit coupling. They hold for this slab and coverage, and the slab's size wasn't varied for this case."], "doubts": ["Some of these results are doubtful; see the notes after them."], "reacting_bonds": {"site_and_mechanism": "Al goes to a terminal F that isn't bonded to that Sc atom", "bonds_to_form": ["Cl122–Sc23", "Al121–F115"], "bonds_to_break": ["Al121–Cl122"]}, "outcome": "No saddle was found on this path. The atoms were dragged into the product's bonding, and fell out of it when they were let go. So as far as it was followed, this path needs only the rise to the products apart. The rest of the way to the gas wasn't calculated. Off this path, a larger rise is the leaving molecule's desorption (with any later settling of the surface), after the exchange, from the most strongly bound state that a separate search found.", "values": [{"quantity": "rise with no saddle", "definition": "The energy of the products apart less that of the path's start. r²SCAN+rVV10 found no saddle on the way. The other methods didn't test for one.", "eV": {"HSE06-D3(BJ)": 2.13, "rev-vdW-DF2": 1.81, "RPBE": 1.01, "ωB97M-V": 2.09, "r²SCAN+rVV10 on a finer k-mesh": 2.18}, "zero_point_term_to_add_eV": {"r²SCAN+rVV10": -0.08}}, {"quantity": "adsorption energy", "definition": "The energy of the path's start less that of the reactants apart. It's negative where the gas binds. That state is a chemically bound adduct, with Al121–F115 formed. Only places near the reacting sites were searched.", "eV": {"r²SCAN+rVV10": -2.35, "HSE06-D3(BJ)": -2.23, "rev-vdW-DF2": -1.92, "RPBE": -0.89, "ωB97M-V": -2.32, "r²SCAN+rVV10 on a finer k-mesh": -2.35}, "agreement": "The slab's 4 methods with dispersion agree on the sign, and span 0.43 eV, or 18% of r²SCAN+rVV10's value. RPBE, without dispersion, has the same sign as r²SCAN+rVV10.", "zero_point_term_to_add_eV": {"r²SCAN+rVV10": 0.08}}, {"quantity": "reaction energy", "definition": "The energy of the products apart less that of the reactants apart. It's negative where the step releases energy. The surface after was relaxed from this path's end, and may not be in its lowest form.", "eV": {"r²SCAN+rVV10": -0.18, "HSE06-D3(BJ)": -0.1, "rev-vdW-DF2": -0.11, "RPBE": 0.12, "ωB97M-V": -0.23, "r²SCAN+rVV10 on a finer k-mesh": -0.18}, "agreement": "The slab's 4 methods with dispersion agree on the sign, and span 0.13 eV, or 72% of r²SCAN+rVV10's value. RPBE, without dispersion, has the opposite sign to r²SCAN+rVV10.", "zero_point_term_to_add_eV": {"r²SCAN+rVV10": 0.0}}, {"quantity": "energy of the deepest bound state that a separate search found", "definition": "From the reactants apart. The potential proposed it, and DFT relaxed it. The way into it wasn't calculated. In it the exchange is done, and the molecule that is to leave is still adsorbed. It has the bonds Sc21–F115 2.03, Sc23–Cl122 2.64, Sc30–Cl122 2.53, F111–Al121 1.82, F115–Al121 1.80, Al121–C123 1.94 and Al121–C127 1.94 Å.", "eV": {"r²SCAN+rVV10": -2.79, "HSE06-D3(BJ)": -2.65, "rev-vdW-DF2": -2.36, "RPBE": -1.45, "ωB97M-V": -2.83, "r²SCAN+rVV10 on a finer k-mesh": -2.79}, "agreement": "The slab's 4 methods with dispersion agree on the sign, and span 0.47 eV, or 17% of r²SCAN+rVV10's value. RPBE, without dispersion, has the same sign as r²SCAN+rVV10."}, {"quantity": "rise from that state", "definition": "The energy of the leaving gas and the surface after the step, less that state's. It is the leaving molecule's desorption (with any later settling of the surface), after the exchange, from the most strongly bound state that a separate search found. It matters only if the molecule reaches that state. The other values count from the path's own states.", "eV": {"r²SCAN+rVV10": 2.61, "HSE06-D3(BJ)": 2.55, "rev-vdW-DF2": 2.25, "RPBE": 1.57, "ωB97M-V": 2.6, "r²SCAN+rVV10 on a finer k-mesh": 2.61}, "agreement": "The slab's 4 methods with dispersion span 0.36 eV, or 14% of r²SCAN+rVV10's value."}], "notes": ["DFT also converged a saddle of a proposed path, at -1.64 eV from the reactants apart, which isn't on the path that is given."], "states": {"about": "All of these are r²SCAN+rVV10's, unless a key names another method. An atom's number is its place in the cell, and a bonded neighbour is any atom within about 1.3 times the sum of the covalent radii, which at a saddle can be a mere contact. Energies count from the surface before the step, with any arriving gas far away. A slab's gap and edges are those of the whole thin slab at its k-points, surface states and underside included, so they aren't the material's own. Where a molecule has no bound empty level, its LUMO is a state of its box. The dipole is the whole cell's, and is positive where its positive end is on top.", "in_order": [{"state": "the surface before the step", "is": "a minimum", "bonded_neighbours_Å": {"Sc23": "F70 1.92, F97 1.98, F98 1.99, F99 1.99, F92 1.99", "F115": "Sc30 1.83"}, "bader_charges_e": {"Sc23": 2.27, "F115": -0.69}, "gap_eV": {"r²SCAN+rVV10": 5.96, "HSE06-D3(BJ)": 7.66}, "band_edges_from_the_vacuum_eV": {"r²SCAN+rVV10": {"highest_filled": -10.08, "lowest_empty": -4.12}, "HSE06-D3(BJ)": {"highest_filled": -11.18, "lowest_empty": -3.52}}, "dipole_e_Å": 0.01}, {"state": "the arriving gas", "is": "a molecule of AlC₂H₆Cl", "lengths_Å": {"Al121–Cl122": 2.11}, "bonded_neighbours_Å": {"Al121": "C127 1.94, C123 1.94, Cl122 2.11", "Cl122": "Al121 2.11"}, "bader_charges_e": {"Al121": 2.36, "Cl122": -0.85}, "homo_lumo_gap_eV": {"r²SCAN+rVV10": 5.82, "HSE06-D3(BJ)": 6.49}}, {"state": "the path's start", "is": "a minimum", "energy_eV": -2.35, "lengths_Å": {"Cl122–Sc23": 2.59, "Al121–F115": 1.79, "Al121–Cl122": 2.28}, "bonded_neighbours_Å": {"Sc23": "F70 1.99, F98 2.00, F97 2.01, F99 2.01, F92 2.06, Cl122 2.59", "F115": "Al121 1.79, Sc30 2.02", "Al121": "F115 1.79, C127 1.93, C123 1.99, Cl122 2.28", "Cl122": "Al121 2.28, Sc23 2.59"}, "bader_charges_e": {"Sc23": 2.26, "F115": -0.85, "Al121": 2.44, "Cl122": -0.79, "sum over the atoms from the gas": 0.16}, "gap_eV": {"r²SCAN+rVV10": 3.61, "HSE06-D3(BJ)": 4.89}, "dipole_e_Å": 0.35, "other_bonds_since_the_reactants": "Sc21–C123 formed"}, {"state": "the path's end", "is": "no minimum, but the point to which the atoms were dragged", "energy_eV": -0.44, "lengths_Å": {"Cl122–Sc23": 2.65, "Al121–F115": 1.67, "Al121–Cl122": 4.0}, "other_bonds_since_the_reactants": "Sc30–Cl122 formed, and Sc30–F115 parted"}, {"state": "the surface after the step", "is": "a minimum", "lengths_Å": {"Cl122–Sc23": 2.66}, "bonded_neighbours_Å": {"Sc23": "F70 1.98, F97 1.99, F99 2.00, F98 2.05, F92 2.08, Cl122 2.66", "Cl122": "Sc30 2.51, Sc23 2.66"}, "bader_charges_e": {"Sc23": 2.26, "Cl122": -0.7}, "gap_eV": {"r²SCAN+rVV10": 4.98, "HSE06-D3(BJ)": 6.31}, "band_edges_from_the_vacuum_eV": {"r²SCAN+rVV10": {"highest_filled": -8.9, "lowest_empty": -3.92}, "HSE06-D3(BJ)": {"highest_filled": -9.6, "lowest_empty": -3.29}}, "dipole_e_Å": 0.19, "other_bonds_since_the_reactants": "Sc30–Cl122 formed"}, {"state": "the leaving gas", "is": "a molecule of AlC₂H₆F", "lengths_Å": {"Al121–F115": 1.66}, "bonded_neighbours_Å": {"F115": "Al121 1.66", "Al121": "F115 1.66, C123 1.94, C127 1.94"}, "bader_charges_e": {"F115": -0.89, "Al121": 2.41}, "homo_lumo_gap_eV": {"r²SCAN+rVV10": 6.15, "HSE06-D3(BJ)": 6.69}}]}, "structures": {"about": "Positions in Å of the reacting groups and the atoms that hold them, with the vacuum along +z. The minima and saddles are r²SCAN+rVV10's. The slab is periodic in its plane, so two bonded atoms may be printed a cell apart.", "the path's start": "Sc21 11.40 -3.80 15.99; Sc23 8.93 1.21 16.02; Sc30 12.75 0.02 16.14; F70 8.81 1.43 14.04; F92 10.89 0.66 15.77; F97 9.55 3.11 16.22; F98 7.04 1.84 16.30; F99 8.25 -0.67 15.78; F115 12.32 -0.09 18.11; Al121 11.07 -0.79 19.19; Cl122 9.35 0.52 18.47; C123 11.03 -2.67 18.54; H124 10.69 -3.39 19.28; H125 10.29 -2.69 17.73; H126 12.05 -2.94 18.24; C127 11.41 -0.33 21.03; H128 12.28 -0.85 21.43; H129 11.58 0.74 21.15; H130 10.56 -0.58 21.67", "the surface after the step": "Sc21 11.41 -3.81 15.92; Sc23 9.12 1.20 15.91; Sc30 12.56 0.05 16.07; F70 8.68 1.43 13.99; F92 10.92 0.62 15.04; F97 9.67 3.10 16.14; F98 7.20 1.82 16.30; F99 8.39 -0.66 15.98; Cl122 10.85 0.60 17.83", "the deeper bound state": "Sc21 11.40 8.86 16.00; Sc23 9.12 1.22 15.92; Sc30 12.55 0.02 16.08; F70 8.73 1.55 14.00; F92 10.93 0.69 15.06; F97 9.64 3.16 16.33; F98 7.20 1.84 16.30; F99 8.38 -0.62 15.93; F111 10.40 5.73 18.05; F115 11.30 8.28 17.94; Al121 10.80 7.09 19.19; Cl122 10.81 0.56 17.84; C123 9.10 7.68 19.92; H124 8.41 8.03 19.14; H125 8.60 6.89 20.48; H126 9.22 8.53 20.60; C127 12.40 6.52 20.14; H128 12.76 7.28 20.84; H129 12.22 5.61 20.72; H130 13.23 6.32 19.45"}, "notes_on_the_results": {"doubts": ["DFT also followed a path whose top lies 1.20 eV lower. It was passed over for a side reaction or for its product, so there may be an easier way."]}, "run_times": ["search for a molecule's low forms with the learned potential OrbMol-v2, 2 runs (10 atoms): 18 to 21 s each on 8 vCPUs (AMD EPYC).", "search for the step's paths with the learned potential PET-MAD and D3(BJ) (130 atoms): 2,323 s on 16 vCPUs (Intel Xeon).", "r²SCAN+rVV10 relaxation, with the learned potential PET-MAD choosing the steps, 13 runs (120 to 130 atoms): 54 to 448 s each on 16 vCPUs (AMD EPYC, Intel Xeon).", "r²SCAN+rVV10 single point, with a search for lower electronic states, 19 runs (120 to 130 atoms): 88 to 641 s each on 16 vCPUs (AMD EPYC, Intel Xeon).", "r²SCAN+rVV10 relaxation of a molecule in the DFT code, with the learned potential PET-MAD choosing the steps, 3 runs (10 atoms): 19 to 293 s each on 8 vCPUs (AMD EPYC, Intel Xeon).", "r²SCAN+rVV10 single point of a molecule in the DFT code, with a search for lower electronic states, 9 runs (10 atoms): 26 to 123 s each on 8 vCPUs (AMD EPYC, Intel Xeon).", "r²SCAN+rVV10 search for saddles and their ends in the DFT code, with the learned potential PET-MAD choosing the steps (130 atoms): 1,943 s on 16 vCPUs (AMD EPYC).", "rev-vdW-DF2 single point of a molecule in the DFT code, with a search for lower electronic states, 4 runs (10 atoms): 18 to 160 s each on 8 vCPUs (AMD EPYC, Intel Xeon).", "RPBE single point of a molecule in the DFT code, with a search for lower electronic states, 4 runs (10 atoms): 11 to 57 s each on 8 vCPUs (AMD EPYC, Intel Xeon).", "HSE06-D3(BJ) single point of a molecule in the DFT code, with a search for lower electronic states, 4 runs (10 atoms): 29 to 179 s each on 8 vCPUs (AMD EPYC, Intel Xeon).", "ωB97M-V single point of a molecule in the DFT code, with a search for lower electronic states, 2 runs (10 atoms): 50 to 247 s each on 8 vCPUs (AMD EPYC, Intel Xeon).", "rev-vdW-DF2 single point, with a search for lower electronic states, 4 runs (120 to 130 atoms): 55 to 143 s each on 16 vCPUs (AMD EPYC, Intel Xeon).", "RPBE single point, with a search for lower electronic states, 4 runs (120 to 130 atoms): 38 to 67 s each on 16 vCPUs (AMD EPYC, Intel Xeon).", "HSE06-D3(BJ) single point, with a search for lower electronic states (120 atoms): 437 s on 16 vCPUs (AMD EPYC).", "ωB97M-V single point, with a search for lower electronic states (120 atoms): 2,180 s on 16 vCPUs (Intel Xeon).", "rev-vdW-DF2 single points on 2 structures in the DFT code, with a search for lower electronic states (130 atoms): 174 s on 16 vCPUs (AMD EPYC).", "RPBE single points on 2 structures in the DFT code, with a search for lower electronic states (130 atoms): 103 s on 16 vCPUs (AMD EPYC).", "HSE06-D3(BJ) single points on 2 structures in the DFT code, with a search for lower electronic states (130 atoms): 875 s on 16 vCPUs (AMD EPYC).", "ωB97M-V single points on 2 structures in the DFT code, with a search for lower electronic states (130 atoms): 11,058 s on 16 vCPUs (Intel Xeon).", "r²SCAN+rVV10 single points on 2 structures in the DFT code, with a search for lower electronic states (130 atoms): 589 s on 16 vCPUs (AMD EPYC).", "r²SCAN+rVV10 force constants by finite differences in the DFT code, 3 runs (120 to 130 atoms): 584 to 1,894 s each on 16 vCPUs (AMD EPYC, Intel Xeon).", "r²SCAN+rVV10 force constants by finite differences in the DFT code, 2 runs (10 atoms): 241 to 812 s each on 8 vCPUs (AMD EPYC, Intel Xeon).", "search for bound states with the learned potential PET-MAD and D3(BJ) (130 atoms): 335 s on 16 vCPUs (Intel Xeon).", "HSE06-D3(BJ) single point, with a search for lower electronic states, 2 runs (120 to 130 atoms): 21 to 24 s each on one H100.", "ωB97M-V single point, with a search for lower electronic states (130 atoms): 47 s on one H100.", "ωB97M-V single point, with a search for lower electronic states, 2 runs (120 atoms): 54 to 58 s each on one H200.", "search for low forms with the learned potential PET-MAD and D3(BJ) (120 atoms): 970 s on 16 vCPUs (AMD EPYC).", "HSE06-D3(BJ) single point, with a search for lower electronic states (120 atoms): 16 s on one H200.", "r²SCAN+rVV10 relaxation of a molecule in the DFT code, with the learned potential OrbMol-v2 choosing the steps, 2 runs (10 atoms): 19 to 28 s each on 16 vCPUs (AMD EPYC).", "a run of the DFT code that needed more memory, 2 runs (10 atoms): 33 to 49 s each on 8 vCPUs (AMD EPYC).", "ωB97M-V single point of a molecule in the DFT code, with a search for lower electronic states, 2 runs (10 atoms): 17 to 19 s each on one H200."]}